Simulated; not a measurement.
{"formula": "CuMgPu2O8", "space_group": "Cmmm", "property": "magnetic ordering temperature, exchange couplings and magnons", "method": {"name": "r²SCAN+U (U = 1 eV on Pu) fit to collinear orders' energies, with a classical Monte Carlo", "program": "The DFT code and UppASD 6.0.2", "known_error": "Our tests had too few crystals with such spins to give its error."}, "notes": ["These values belong to the calculated collinear order, which may well not be the real one, and another order would have others.", "The couplings are from the energies of collinear orders, with the relaxed crystal held. 26 runs were made, in cells of up to 24 atoms, of which 2 are left out, for moments that changed their sizes or directions. The k-meshes have 32 to 72 points. The order's distortion, which is averaged out of the structure, is left out of these runs too. It lowers the calculated order, so the model can understate that order's stability and its ordering temperature.", "The Curie–Weiss temperature is much rougher than an ordering temperature, and can have the wrong sign where couplings compete.", "With a U the couplings and magnons may still be too strong. Classical spins order too low, which can hide that in the temperature.", "The remaining notes are on the crystal's structure and ground state.", "r²SCAN+U can choose the wrong magnetic order, or give one to a crystal that really has none."], "caution": "Some of these results are doubtful; see the notes after them.", "values": {"neel_temperature_K": null}, "structure": {"cell": {"a": 6.47, "b": 6.458, "c": 6.966}, "sites": [["Cu", "2a", 0, 0, 0], ["Mg", "2d", 0, 0, 0.5], ["Pu", "4l", 0, 0.5, 0.2507], ["O", "4i", 0, 0.2934, 0], ["O", "4j", 0, 0.3032, 0.5], ["O", "8o", 0.208, 0, 0.2528]], "relaxed_in": "r²SCAN+U (U = 1 eV on Pu)", "starting_structure": "a calculated one from the Alexandria database"}, "ground_state": {"method": "r²SCAN+U", "program": "dft", "energy_above_hull_meV_per_atom": 121, "magnetic_order": "antiferromagnetic"}, "notes_on_the_results": {"notes": ["Because of the f moments of Pu, none of the figures below is given as a value.", "They are fitted to E = −Σ J e·e over pairs of unit vectors, so a positive J favours parallel spins. There are 16 couplings, out to 7.3 Å, which take in those of longer bonds. Of the couplings, 3 are too small to tell from none, and taken as none. The fit has no separate term for 4 bonds within that reach, the shortest at 6.47 Å, so their couplings are either missing or taken in by others. The fit misses the energies by 0.04 meV per spin, where those energies span 45 meV per spin. The spins are Cu 1.0 and Pu 2.0 μB, by the orders' net moments. Spin–orbit coupling is left out, and the functional describes the f moments of Pu badly, so what follows may be far from the truth.", "The chief couplings in meV, each with the first atom's number of such neighbours and how their spins lie: Pu–Pu +29.1 (1 at 3.47 Å, parallel), +24.3 (1 at 3.49 Å, parallel), +0.39 (4 at 4.57 Å, opposed), −0.06 (4 at 5.75 Å, opposed), −1.6 (2 at 6.46 Å, parallel), +1.6 (2 at 6.97 Å, parallel), −0.05 (2 at 7.34 Å, parallel); Cu–Pu −2.8 (4 at 3.67 Å, opposed), +2.3 (4 at 3.67 Å, parallel), −0.35 (4 at 6.14 Å, parallel), −0.14 (4 at 6.14 Å, opposed); Cu–Cu −2.4 (4 at 4.57 Å, opposed), −1.6 (2 at 6.46 Å, parallel).", "All of one atom's couplings add up to: Cu +26.0, Pu +61.6 meV. In such a sum each counts as positive where it favours this order. In the model, parallel spins lie 10 meV per spin above this order, with the structure held.", "Cooled in UppASD, the model ends in a spiral or canted state, 0.14 meV per spin below this order. That gain is 0.5% of the cooled state's energy. In that state the Cu–Pu pairs at 3.67 Å that are opposed in this order have a mean cosine of −0.87, and the Pu–Pu pairs at 6.46 Å that are parallel in this order have a mean cosine of +0.50.", "In a classical Monte Carlo (UppASD) the cooled state orders at 71 K, against 234 K in mean field. That state isn't the collinear order that was calculated, but is nearly level with it and has no net moment either. The Curie–Weiss temperature is +175 K for these classical spins.", "With the same couplings, quantum spins that all had one S would have mean-field and Curie–Weiss temperatures (S + 1)/S times as large as these classical ones. But the model's moments differ in size, and if the real spins do too, no such factor holds.", "The remaining notes are on the crystal's structure and ground state.", "The ground state's moments on plutonium are the spins alone, without the orbital moments that spin–orbit coupling brings. The real moments on plutonium, and their order, may be quite different, or they may vanish.", "An order of the f orbitals strains the crystal by up to 0.9% and shifts atoms by up to 0.08 Å, which is averaged out in the structure that is given.", "The crystal has moments on Cu, which has no U, and in our tests on such compounds the gap in r²SCAN+U was typically a third of HSE06's."]}, "run_times": {"this_property": ["r²SCAN+U single point, 24 runs (spin-polarised): from 63 s (12 atoms, 72 k-points) to 5.2 min (24 atoms, 36 k-points) on 4 vCPUs (Intel Xeon), summing to 62 min.", "r²SCAN+U single point, 2 runs (24 atoms, spin-polarised): 21 s (32 k-points) and 22 s (36 k-points) on 16 vCPUs (Intel Xeon).", "UppASD, classical Heisenberg Monte Carlo temperature scan with the model's ground state (6 spins and 70 couplings per cell, supercells of some thousands of spins): 29 s on 16 vCPUs (Intel Xeon).", "Together these used 4.5 vCPU-hours."]}}